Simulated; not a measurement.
{"formula": "BaNbSbO6", "space_group": "P-31c", "property": "point defect", "of": {"defect": "K on Ba's site"}, "method": {"name": "DD-RSH-CAM supercell at one k-point, with the atoms held where r²SCAN left them after a search in PBEsol, and corrected for its size", "program": "VASP 6.6.1, with our DFT code for the band gap and the permittivities, and pydefect 0.10.1 for the correction", "known_error": "Four deep acceptors' levels were 0.4 to 1.2 eV deeper than measured."}, "notes": ["Charges from +1 to −1 were calculated, in a supercell of 72 atoms whose images lie 10.7 Å apart. There, at one mean-value k-point, away from Γ, VASP relaxed nine defect structures with PBEsol, and then, with r²SCAN, the best at each charge that the defect held. A relaxation stops, often at its first step in the second functional, once it is predicted to gain under 4 meV more in the first or 8 meV in the second, and that gain is counted. One that runs out of steps may have up to 50 meV left. The size correction (after Kumagai and Oba) uses a static permittivity of 12.2 to 15.5 by axis.", "VASP then ran DD-RSH-CAM on three of the defect's structures and on the perfect cell, with the atoms held. Those are the states that were stable in r²SCAN or might become so, and the hybrid hasn't tested any other charge. The valence-band top is the perfect cell's highest level, moved by r²SCAN's step from its k-point to the true top, and the gap of 5.9 eV is DD-RSH-CAM's by our DFT code. These values leave out spin–orbit coupling, which hardly changes the ground state's gap. DD-RSH-CAM's share of exact exchange falls from 100% at short range to 27% at long range, which is the inverse of the crystal's electronic permittivity, and is half way between at 0.4 Å. Where a band edge is made of d levels whose shell isn't full, DD-RSH-CAM's gap can be far too wide: by 1 to 3 eV in the monoxides from MnO to NiO (Liu et al., 2020, J. Phys.: Condens. Matter 32, 015502). In our tests it is 0.7 eV too wide in TiO₂, whose shell is empty, and in LiCoO₂, whose cobalt has no moment, it is 6.5 eV where HSE06 gives 4.2.", "This K has no valence electron left to give once the defect's charge is −1, so at +1 the further holes are on the host's atoms. Only the nearest neighbours are listed, so longer bonds may be left out.", "The remaining notes are on the crystal's structure and ground state.", "In a wide-gap oxide of Ti, V, Nb, Ta, Mo or W, the gap in r²SCAN is typically 0 to 15% below the measured edge of absorption, by our tests."], "caution": "Some of these results are doubtful; see the notes after them.", "values": {"host_band_gap_eV": 5.94, "stable_charges": [1, 0, -1], "transition_levels": [{"charges": "+1/0", "above_valence_band_eV": 1.65, "below_conduction_band_eV": 4.29}, {"charges": "0/-1", "above_valence_band_eV": 1.84, "below_conduction_band_eV": 4.1}]}, "structure": {"cell": {"a": 5.368, "c": 11.401}, "sites": [["Ba", "2b", 0, 0, 0], ["Nb", "2c", "1/3", "2/3", 0.25], ["Sb", "2d", "2/3", "1/3", 0.25], ["O", "12i", 0.0012, 0.393, 0.6523]], "relaxed_in": "r²SCAN", "starting_structure": "a calculated one from the Alexandria database"}, "ground_state": {"method": "r²SCAN", "program": "our DFT code", "energy_above_hull_meV_per_atom": 47, "magnetic_order": "none"}, "notes_on_the_results": {"notes": ["As the Fermi level rises through the gap, the defect's charge goes from +1 to 0, then −1. (+1/0) lies 1.65 eV above the valence-band top and 4.29 eV below the conduction-band bottom. (0/−1) lies 1.84 eV above the valence-band top and 4.10 eV below the conduction-band bottom.", "Counting from the valence-band top, the study from r²SCAN's energies, in HSE06's gap of 4.2 eV, has (+1/0) unsettled at 0.16 eV; (0/−1) at 0.96 eV. That puts (0/−1) 3.25 eV below HSE06's conduction-band bottom. That study's energy at a charge of 0 isn't plain r²SCAN's, whose self-interaction tends to spread a carrier. The trapped hole's energy is taken from its orbital, as calculated in the same structure without that carrier.", "At a charge of −1, it has 6 O at 2.76 Å, where Ba had 6 O at 2.73 Å. At a charge of 0, with one unpaired electron and 84% of the atoms' spin on one O, it has 6 O at 2.70 to 2.79 Å, where Ba had 6 O at 2.73 Å. At a charge of +1, it has 6 O at 2.69 to 3.25 Å, where Ba had 6 O at 2.73 Å, and two O have formed a bond of 1.57 Å.", "At a charge of 0, DD-RSH-CAM leaves a force of 1.4 eV/Å, net of any in the perfect cell, on an atom, so that state might gain up to some tenths of an eV by relaxing. With self-interaction taken out, the study in r²SCAN traps a hole 0.96 eV from the valence-band top, at a charge of 0. Methods can differ by half an eV or more on such a carrier, even on one structure.", "The charge 0 is stable by only 0.10 eV, which is within this method's error, so it may not be stable at all. In the study in r²SCAN, the last hole at a charge of +1 is bound hardly more deeply, if at all, than one that traps itself in the perfect crystal, which gains 0.80 eV with its self-interaction avoided. So it may belong or pass to the host, and that charge may not be stable."]}, "run_times": {"this_property": ["Our DFT code, r²SCAN DFPT permittivity and Born charges with their ground state (18 atoms, 48 k-points, further k-points of its own for the field's response): 18 s on 16 vCPUs (AMD EPYC).", "Our DFT code, RPA@r²SCAN dielectric matrix at one q-point with its ground state (18 atoms, 4 k-points, 1,187 empty bands, 150 eV screening cutoff): 24 s on 16 vCPUs (AMD EPYC).", "Our DFT code, DD-RSH-CAM single point (18 atoms, 32 k-points): 28 s on 16 vCPUs (AMD EPYC).", "Our DFT code, r²SCAN single point (18 atoms, 48 k-points): 11 s on 4 vCPUs (AMD EPYC).", "Our DFT code, HSE06 single point (18 atoms, 32 k-points): 29 s on 16 vCPUs (AMD EPYC).", "Our DFT code, r²SCAN single point with band energies (18 atoms, 75 k-points, bands at 4 k-points): 9 s on 4 vCPUs (AMD EPYC).", "Our DFT code, r²SCAN DFPT Γ-point phonons, permittivity and Born charges with their ground state (18 atoms, 48 k-points, further k-points of its own for the field's response): 33 s on 16 vCPUs (AMD EPYC).", "pydefect, finite-size charge corrections, 14 runs: 2 to 3 s each on 4 vCPUs, summing to 34 s.", "Its runs, timed or not, include those on the perfect crystal, and the semilocal search for the defect's structures."]}}